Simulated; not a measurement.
{"material": "amorphous Al₀.₅Hf₀.₅O₁.₀₇N₀.₄₆ on 4H-SiC", "family": "amorphous insulators on GaN and silicon carbide", "design": {"channel": "4H-SiC", "host": "Hf", "guest": "Al", "share": 0.5, "nitrogen": 0.3}, "what": "one periodic stack of amorphous Al₀.₅Hf₀.₅O₁.₀₇N₀.₄₆ and 4H-SiC(0001), with two interfaces", "formula": "Al21Hf21C120H24N23O51Si120", "method": "Quenched from the melt with the learned potential PET-MAD, and partly relaxed in r²SCAN with the channel's inner planes held. The barriers use this stack's line-up, HSE06 edges for the channel, and dielectric-dependent PBE0 edges for the vibrating glass. The channel is two mirrored halves, whose backs are capped with hydrogen and face each other across a gap.", "check_against_measurements": {"summary": "Barriers for holes were compared with 18 photoemission values from three groups, mostly of simple oxides on GaN. A change of insulator within one group's values was 0.63 eV off, against 1.03 eV for predicting no change, but among the metal oxides alone it was hardly better than predicting no change. Barriers for electrons failed the same check (1.6 eV off, no better than no change), and oxynitrides, the interface's own dipole and the other properties are unchecked.", "properties": {"barrier for holes": {"bar": "missed, with an error in a change of 0.63 eV, where 0.5 was allowed and predicting no change gives 1.03", "least_change_taken_as_resolved": "0.65 eV"}}, "failed": {"barrier for electrons": "an error in a change of 1.63 eV, against a bar of 0.50 and 1.60 for predicting no change"}}, "known_limit": "Against 12 measured cases on GaN and SiC, ten of this method's conduction edges were within about 0.8 eV, as often high as low. MgO's was about 3 eV too low, and that of an oxide of Al and Ti 1.5 eV too high. So a change in the barrier for electrons between insulators was no better than predicting none.", "caveats": ["By our own rule, a cell is partly crystallised if its cations' strongest Bragg peak is over half a perfect crystal's. Glassy ones have 0.15 to 0.4 of it, and some lie between.", "The hybrid's gaps of these glasses can miss those of real films by about 2 eV either way. Silica's is 9.9 eV against a measured 8.9 (Afanas'ev and Stesmans, 2000), and MgO's barriers on GaN are 2.3 eV for holes and 0.1 for electrons, against a measured 1.2 and 2.8 (Supardan and colleagues, 2019)."], "against_photoemission": "This very pair wasn't compared. In the check's Al₂Hf₂O₇ on 4H-SiC, the insulator's conduction edge over the channel's valence edge is 0.24 eV below one group's measured value, and the barrier for holes is 1.01 eV above one group's measured value. Nitrogen moves the valence edge, and this design may miss by another amount.", "quench_ps": 13.8, "partly_crystallised": false, "strongest_bragg_peak_of_the_cations": 0.405, "barriers_ev": {"electrons": 0.541, "holes": 1.098}, "r2scan_gap_at_one_k_point_ev": 2.529, "largest_force_left_ev_angstrom": 0.065, "structure_from_learned_potential": {"lattice_angstrom": [[9.228, 5.328, 0.0], [-9.228, 5.328, 0.0], [0.0, 0.0, 43.298]], "sites_fractional": [["Si", 0.9987, 0.4983, 0.6334], ["Si", 0.1658, 0.834, 0.6324], ["Si", 0.0021, 0.0027, 0.6349], ["Si", 0.1663, 0.3286, 0.6317], ["Si", 0.3327, 0.6619, 0.6309], ["Si", 0.3327, 0.1654, 0.6341], ["Si", 0.4985, 0.5, 0.632], ["Si", 0.664, 0.8337, 0.6338], ["Si", 0.4996, 0.9983, 0.6311], ["Si", 0.6647, 0.3319, 0.6336], ["Si", 0.8329, 0.6694, 0.6331], ["Si", 0.8326, 0.1682, 0.6339], ["C", 0.1655, 0.6655, 0.6191], ["C", 0.3324, 0.9991, 0.6182], ["C", 0.1669, 0.1647, 0.618], ["C", 0.3324, 0.4969, 0.6173], ["C", 0.4986, 0.8308, 0.6178], ["C", 0.5, 0.3337, 0.6192], ["C", 0.6659, 0.6674, 0.6189], ["C", 0.8323, 0.0002, 0.6201], ["C", 0.666, 0.1671, 0.6182], ["C", 0.8325, 0.5004, 0.6195], ["C", 0.9992, 0.8338, 0.6188], ["C", 0.0006, 0.3334, 0.6187], ["Si", 0.1661, 0.6663, 0.5748], ["Si", 0.3328, 0.0, 0.5747], ["Si", 0.1666, 0.1659, 0.5748], ["Si", 0.3332, 0.4991, 0.574], ["Si", 0.5001, 0.833, 0.5743], ["Si", 0.4999, 0.3331, 0.575], ["Si", 0.6668, 0.667, 0.5749], ["Si", 0.8333, 0.0002, 0.5756], ["Si", 0.6666, 0.167, 0.5747], ["Si", 0.8331, 0.5, 0.5751], ["Si", 0.9998, 0.8337, 0.575], ["Si", 0.9999, 0.3332, 0.5749], ["C", 0.1667, 0.5, 0.5604], ["C", 0.3333, 0.8333, 0.5604], ["C", 0.1667, 1.0, 0.5604], ["C", 0.3333, 0.3333, 0.5604], ["C", 0.5, 0.6667, 0.5604], ["C", 0.5, 0.1667, 0.5604], ["C", 0.6667, 0.5, 0.5604], ["C", 0.8333, 0.8333, 0.5604], ["C", 0.6667, 1.0, 0.5604], ["C", 0.8333, 0.3333, 0.5604], ["C", 0.0, 0.6667, 0.5604], ["C", 0.0, 0.1667, 0.5604], ["Si", 0.1667, 0.5, 0.5166], ["Si", 0.3333, 0.8333, 0.5166], ["Si", 0.1667, 1.0, 0.5166], ["Si", 0.3333, 0.3333, 0.5166], ["Si", 0.5, 0.6667, 0.5166], ["Si", 0.5, 0.1667, 0.5166], ["Si", 0.6667, 0.5, 0.5166], ["Si", 0.8333, 0.8333, 0.5166], ["Si", 0.6667, 1.0, 0.5166], ["Si", 0.8333, 0.3333, 0.5166], ["Si", 0.0, 0.6667, 0.5166], ["Si", 0.0, 0.1667, 0.5166], ["C", 0.1667, 0.6667, 0.502], ["C", 0.3333, 0.0, 0.502], ["C", 0.1667, 0.1667, 0.502], ["C", 0.3333, 0.5, 0.502], ["C", 0.5, 0.8333, 0.502], ["C", 0.5, 0.3333, 0.502], ["C", 0.6667, 0.6667, 0.502], ["C", 0.8333, 0.0, 0.502], ["C", 0.6667, 0.1667, 0.502], ["C", 0.8333, 0.5, 0.502], ["C", 0.0, 0.8333, 0.502], ["C", 0.0, 0.3333, 0.502], ["Si", 0.1667, 0.6667, 0.4585], ["Si", 0.3333, 0.0, 0.4585], ["Si", 0.1667, 0.1667, 0.4585], ["Si", 0.3333, 0.5, 0.4585], ["Si", 0.5, 0.8333, 0.4585], ["Si", 0.5, 0.3333, 0.4585], ["Si", 0.6667, 0.6667, 0.4585], ["Si", 0.8333, 0.0, 0.4585], ["Si", 0.6667, 0.1667, 0.4585], ["Si", 0.8333, 0.5, 0.4585], ["Si", 0.0, 0.8333, 0.4585], ["Si", 0.0, 0.3333, 0.4585], ["C", 1.0, 0.5, 0.4441], ["C", 0.1667, 0.8333, 0.4441], ["C", 0.0, 0.0, 0.4441], ["C", 0.1667, 0.3333, 0.4441], ["C", 0.3333, 0.6667, 0.4441], ["C", 0.3333, 0.1667, 0.4441], ["C", 0.5, 0.5, 0.4441], ["C", 0.6667, 0.8333, 0.4441], ["C", 0.5, 1.0, 0.4441], ["C", 0.6667, 0.3333, 0.4441], ["C", 0.8333, 0.6667, 0.4441], ["C", 0.8333, 0.1667, 0.4441], ["Si", 1.0, 0.5, 0.4003], ["Si", 0.1667, 0.8333, 0.4003], ["Si", 0.0, 0.0, 0.4003], ["Si", 0.1667, 0.3333, 0.4003], ["Si", 0.3333, 0.6667, 0.4003], ["Si", 0.3333, 0.1667, 0.4003], ["Si", 0.5, 0.5, 0.4003], ["Si", 0.6667, 0.8333, 0.4003], ["Si", 0.5, 1.0, 0.4003], ["Si", 0.6667, 0.3333, 0.4003], ["Si", 0.8333, 0.6667, 0.4003], ["Si", 0.8333, 0.1667, 0.4003], ["C", 0.1667, 0.6667, 0.3857], ["C", 0.3333, 0.0, 0.3857], ["C", 0.1667, 0.1667, 0.3857], ["C", 0.3333, 0.5, 0.3857], ["C", 0.5, 0.8333, 0.3857], ["C", 0.5, 0.3333, 0.3857], ["C", 0.6667, 0.6667, 0.3857], ["C", 0.8333, 0.0, 0.3857], ["C", 0.6667, 0.1667, 0.3857], ["C", 0.8333, 0.5, 0.3857], ["C", 0.0, 0.8333, 0.3857], ["C", 0.0, 0.3333, 0.3857], ["H", 0.1667, 0.6667, 0.361], ["H", 0.3333, 0.0, 0.361], ["H", 0.1667, 0.1667, 0.361], ["H", 0.3333, 0.5, 0.361], ["H", 0.5, 0.8333, 0.361], ["H", 0.5, 0.3333, 0.361], ["H", 0.6667, 0.6667, 0.361], ["H", 0.8333, 0.0, 0.361], ["H", 0.6667, 0.1667, 0.361], ["H", 0.8333, 0.5, 0.361], ["H", 0.0, 0.8333, 0.361], ["H", 0.0, 0.3333, 0.361], ["Si", 0.0036, 0.5053, 0.9993], ["Si", 0.1687, 0.836, 0.9987], ["Si", 0.9995, 0.0008, 0.9996], ["Si", 0.1666, 0.3356, 0.0009], ["Si", 0.3355, 0.6693, 0.9984], ["Si", 0.3362, 0.1703, 0.0007], ["Si", 0.4982, 0.5034, 0.9975], ["Si", 0.6698, 0.8355, 0.9993], ["Si", 0.5028, 0.0043, 0.001], ["Si", 0.6694, 0.343, 0.0009], ["Si", 0.8352, 0.6706, 0.998], ["Si", 0.8335, 0.1697, 0.9995], ["C", 0.1704, 0.6705, 0.014], ["C", 0.3355, 0.0026, 0.0144], ["C", 0.1662, 0.1672, 0.0143], ["C", 0.3337, 0.5022, 0.0139], ["C", 0.5033, 0.8366, 0.0136], ["C", 0.5008, 0.339, 0.0146], ["C", 0.6665, 0.668, 0.0131], ["C", 0.8342, 0.0028, 0.0139], ["C", 0.6689, 0.1728, 0.0141], ["C", 0.8368, 0.5058, 0.0142], ["C", 0.0007, 0.8359, 0.0138], ["C", 0.9997, 0.3354, 0.0139], ["Si", 0.1674, 0.6674, 0.0577], ["Si", 0.3335, 0.0001, 0.0581], ["Si", 0.1664, 0.1663, 0.0582], ["Si", 0.3337, 0.5005, 0.0578], ["Si", 0.5004, 0.8335, 0.0578], ["Si", 0.5002, 0.3349, 0.0581], ["Si", 0.6665, 0.6665, 0.0574], ["Si", 0.8335, 0.0002, 0.058], ["Si", 0.6672, 0.168, 0.0582], ["Si", 0.8341, 0.5016, 0.0579], ["Si", 0.9998, 0.8335, 0.0577], ["Si", 0.9999, 0.3338, 0.058], ["C", 0.1667, 0.5, 0.0726], ["C", 0.3333, 0.8333, 0.0726], ["C", 0.1667, 1.0, 0.0726], ["C", 0.3333, 0.3333, 0.0726], ["C", 0.5, 0.6667, 0.0726], ["C", 0.5, 0.1667, 0.0726], ["C", 0.6667, 0.5, 0.0726], ["C", 0.8333, 0.8333, 0.0726], ["C", 0.6667, 1.0, 0.0726], ["C", 0.8333, 0.3333, 0.0726], ["C", 0.0, 0.6667, 0.0726], ["C", 0.0, 0.1667, 0.0726], ["Si", 0.1667, 0.5, 0.1163], ["Si", 0.3333, 0.8333, 0.1163], ["Si", 0.1667, 1.0, 0.1163], ["Si", 0.3333, 0.3333, 0.1163], ["Si", 0.5, 0.6667, 0.1163], ["Si", 0.5, 0.1667, 0.1163], ["Si", 0.6667, 0.5, 0.1163], ["Si", 0.8333, 0.8333, 0.1163], ["Si", 0.6667, 1.0, 0.1163], ["Si", 0.8333, 0.3333, 0.1163], ["Si", 0.0, 0.6667, 0.1163], ["Si", 0.0, 0.1667, 0.1163], ["C", 0.1667, 0.6667, 0.1309], ["C", 0.3333, 0.0, 0.1309], ["C", 0.1667, 0.1667, 0.1309], ["C", 0.3333, 0.5, 0.1309], ["C", 0.5, 0.8333, 0.1309], ["C", 0.5, 0.3333, 0.1309], ["C", 0.6667, 0.6667, 0.1309], ["C", 0.8333, 0.0, 0.1309], ["C", 0.6667, 0.1667, 0.1309], ["C", 0.8333, 0.5, 0.1309], ["C", 0.0, 0.8333, 0.1309], ["C", 0.0, 0.3333, 0.1309], ["Si", 0.1667, 0.6667, 0.1745], ["Si", 0.3333, 0.0, 0.1745], ["Si", 0.1667, 0.1667, 0.1745], ["Si", 0.3333, 0.5, 0.1745], ["Si", 0.5, 0.8333, 0.1745], ["Si", 0.5, 0.3333, 0.1745], ["Si", 0.6667, 0.6667, 0.1745], ["Si", 0.8333, 0.0, 0.1745], ["Si", 0.6667, 0.1667, 0.1745], ["Si", 0.8333, 0.5, 0.1745], ["Si", 0.0, 0.8333, 0.1745], ["Si", 0.0, 0.3333, 0.1745], ["C", 1.0, 0.5, 0.1889], ["C", 0.1667, 0.8333, 0.1889], ["C", 0.0, 0.0, 0.1889], ["C", 0.1667, 0.3333, 0.1889], ["C", 0.3333, 0.6667, 0.1889], ["C", 0.3333, 0.1667, 0.1889], ["C", 0.5, 0.5, 0.1889], ["C", 0.6667, 0.8333, 0.1889], ["C", 0.5, 1.0, 0.1889], ["C", 0.6667, 0.3333, 0.1889], ["C", 0.8333, 0.6667, 0.1889], ["C", 0.8333, 0.1667, 0.1889], ["Si", 1.0, 0.5, 0.2326], ["Si", 0.1667, 0.8333, 0.2326], ["Si", 0.0, 0.0, 0.2326], ["Si", 0.1667, 0.3333, 0.2326], ["Si", 0.3333, 0.6667, 0.2326], ["Si", 0.3333, 0.1667, 0.2326], ["Si", 0.5, 0.5, 0.2326], ["Si", 0.6667, 0.8333, 0.2326], ["Si", 0.5, 1.0, 0.2326], ["Si", 0.6667, 0.3333, 0.2326], ["Si", 0.8333, 0.6667, 0.2326], ["Si", 0.8333, 0.1667, 0.2326], ["C", 0.1667, 0.6667, 0.2472], ["C", 0.3333, 0.0, 0.2472], ["C", 0.1667, 0.1667, 0.2472], ["C", 0.3333, 0.5, 0.2472], ["C", 0.5, 0.8333, 0.2472], ["C", 0.5, 0.3333, 0.2472], ["C", 0.6667, 0.6667, 0.2472], ["C", 0.8333, 0.0, 0.2472], ["C", 0.6667, 0.1667, 0.2472], ["C", 0.8333, 0.5, 0.2472], ["C", 0.0, 0.8333, 0.2472], ["C", 0.0, 0.3333, 0.2472], ["H", 0.1667, 0.6667, 0.2719], ["H", 0.3333, 0.0, 0.2719], ["H", 0.1667, 0.1667, 0.2719], ["H", 0.3333, 0.5, 0.2719], ["H", 0.5, 0.8333, 0.2719], ["H", 0.5, 0.3333, 0.2719], ["H", 0.6667, 0.6667, 0.2719], ["H", 0.8333, 0.0, 0.2719], ["H", 0.6667, 0.1667, 0.2719], ["H", 0.8333, 0.5, 0.2719], ["H", 0.0, 0.8333, 0.2719], ["H", 0.0, 0.3333, 0.2719], ["Hf", 0.4028, 0.2037, 0.8147], ["O", 0.3336, 0.7855, 0.8454], ["O", 0.1373, 0.6235, 0.8969], ["O", 0.4899, 0.5045, 0.6711], ["Al", 0.8416, 0.7602, 0.773], ["Hf", 0.2602, 0.3647, 0.759], ["N", 0.6201, 0.9858, 0.8491], ["O", 0.5196, 0.0203, 0.9623], ["Hf", 0.0148, 0.1357, 0.8038], ["N", 0.0177, 0.0103, 0.6737], ["O", 0.6806, 0.6743, 0.9098], ["N", 0.5388, 0.1692, 0.783], ["O", 0.3396, 0.3412, 0.7159], ["O", 0.6305, 0.4612, 0.7213], ["Al", 0.8038, 0.0379, 0.8642], ["O", 0.8077, 0.3484, 0.7951], ["O", 0.8411, 0.3285, 0.7305], ["O", 0.5354, 0.4102, 0.7837], ["O", 0.1671, 0.8316, 0.6711], ["Al", 0.6713, 0.517, 0.9366], ["O", 0.3513, 0.6726, 0.9611], ["O", 0.3343, 0.5082, 0.9018], ["N", 0.0769, 0.3362, 0.7828], ["N", 0.2979, 0.018, 0.8405], ["Hf", 0.4518, 0.0117, 0.869], ["N", 0.0261, 0.7589, 0.8364], ["N", 0.2231, 0.8823, 0.7771], ["Al", 0.3198, 0.477, 0.6914], ["O", 0.4948, 0.9858, 0.669], ["Al", 0.1591, 0.01, 0.7666], ["Hf", 0.6867, 0.1342, 0.8103], ["O", 0.8085, 0.8698, 0.857], ["O", 0.9833, 0.9416, 0.7842], ["N", 0.1884, 0.2008, 0.9117], ["N", 0.6775, 0.7384, 0.7904], ["N", 0.4892, 0.5001, 0.9562], ["Al", 0.0702, 0.6955, 0.7667], ["O", 0.0909, 0.1259, 0.8476], ["O", 0.5795, 0.2138, 0.8461], ["O", 0.5392, 0.3576, 0.9096], ["O", 0.6411, 0.8218, 0.6718], ["N", 0.8315, 0.6713, 0.958], ["Hf", 0.6371, 0.9686, 0.9298], ["Al", 0.3018, 0.6436, 0.8791], ["Al", 0.2129, 0.837, 0.8215], ["O", 0.0668, 0.2204, 0.7292], ["O", 0.671, 0.3339, 0.6723], ["Al", 0.6377, 0.7614, 0.8801], ["N", 0.236, 0.1892, 0.7846], ["O", 0.5337, 0.7198, 0.7234], ["O", 0.1666, 0.3262, 0.9624], ["O", 0.3493, 0.0307, 0.9076], ["O", 0.2024, 0.4887, 0.849], ["O", 0.8805, 0.1617, 0.8332], ["Al", 0.5062, 0.8225, 0.8268], ["O", 0.8753, 0.4116, 0.854], ["Hf", 0.9938, 0.1859, 0.9301], ["Hf", 0.6636, 0.6561, 0.7041], ["Hf", 0.6868, 0.3751, 0.762], ["N", 0.35, 0.8515, 0.7153], ["Hf", 0.5152, 0.1849, 0.9363], ["O", 0.0073, 0.5126, 0.962], ["O", 0.1161, 0.6128, 0.7985], ["Hf", 0.0122, 0.6631, 0.933], ["N", 0.0014, 0.8471, 0.9071], ["O", 0.7062, 0.5318, 0.8397], ["O", 0.9909, 0.4935, 0.6723], ["O", 0.681, 0.8404, 0.9602], ["N", 0.3405, 0.162, 0.6734], ["Hf", 0.5478, 0.5583, 0.8139], ["Al", 0.8283, 0.3327, 0.6897], ["O", 0.8295, 0.6848, 0.6717], ["Hf", 0.2247, 0.324, 0.8726], ["Al", 0.5277, 0.868, 0.6985], ["Al", 0.9399, 0.2532, 0.7499], ["O", 0.9908, 0.9992, 0.9598], ["O", 0.3271, 0.6384, 0.6691], ["Al", 0.1559, 0.1681, 0.698], ["O", 0.8315, 0.1608, 0.961], ["N", 0.4955, 0.7912, 0.9033], ["Al", 0.1822, 0.4954, 0.8084], ["O", 0.4744, 0.1519, 0.7221], ["O", 0.5144, 0.6795, 0.8477], ["Hf", 0.6702, 0.8784, 0.7583], ["N", 0.3402, 0.1771, 0.961], ["O", 0.6239, 0.1307, 0.9045], ["N", 0.8236, 0.0074, 0.9072], ["N", 0.8357, 0.4933, 0.9078], ["Hf", 0.4419, 0.9835, 0.7559], ["O", 0.3535, 0.5298, 0.7924], ["O", 0.6626, 0.3553, 0.9625], ["Hf", 0.6841, 0.3963, 0.8745], ["Al", 0.4857, 0.3027, 0.7006], ["Hf", 0.1869, 0.6609, 0.702], ["Al", 0.3202, 0.3264, 0.9426], ["Hf", 0.0179, 0.9077, 0.8622], ["O", 0.0177, 0.3164, 0.8952], ["Al", 0.3636, 0.0132, 0.6926], ["O", 0.2329, 0.5186, 0.7223], ["O", 0.1813, 0.3277, 0.6699], ["O", 0.625, 0.9968, 0.7281], ["Hf", 0.1758, 0.0015, 0.9327], ["Hf", 0.9971, 0.8484, 0.7014], ["O", 0.826, 0.0925, 0.7738], ["Al", 0.4458, 0.6313, 0.9335], ["O", 0.046, 0.6913, 0.726], ["O", 0.3944, 0.3556, 0.8439], ["N", 0.5296, 0.9036, 0.7883], ["N", 0.8257, 0.8051, 0.731], ["Al", 0.9755, 0.4554, 0.8886], ["N", 0.8695, 0.6064, 0.7754], ["O", 0.8317, 0.19, 0.6709], ["Al", 0.8379, 0.8254, 0.9335], ["N", 0.162, 0.84, 0.9598], ["O", 0.1588, 0.0192, 0.7253], ["Hf", 0.8994, 0.555, 0.8204]]}, "structure_after_r2scan": {"lattice_angstrom": [[9.228, 5.328, 0.0], [-9.228, 5.328, 0.0], [0.0, 0.0, 43.298]], "sites_fractional": [["Si", 0.9973, 0.4962, 0.6335], ["Si", 0.1652, 0.832, 0.6326], ["Si", 0.0013, 0.0012, 0.6354], ["Si", 0.166, 0.3277, 0.6321], ["Si", 0.3322, 0.6605, 0.6312], ["Si", 0.3318, 0.1634, 0.6345], ["Si", 0.4978, 0.4985, 0.6322], ["Si", 0.6629, 0.8321, 0.634], ["Si", 0.4987, 0.9964, 0.6316], ["Si", 0.664, 0.3299, 0.6337], ["Si", 0.832, 0.6678, 0.6331], ["Si", 0.8318, 0.1663, 0.634], ["C", 0.1648, 0.6637, 0.6193], ["C", 0.3319, 0.9977, 0.6184], ["C", 0.1664, 0.1637, 0.6182], ["C", 0.3318, 0.4958, 0.6174], ["C", 0.4977, 0.8296, 0.618], ["C", 0.4993, 0.332, 0.6194], ["C", 0.6651, 0.666, 0.619], ["C", 0.8317, 0.9987, 0.6203], ["C", 0.665, 0.1651, 0.6184], ["C", 0.8315, 0.4988, 0.6196], ["C", 0.9987, 0.8323, 0.619], ["C", 0.0001, 0.332, 0.6188], ["Si", 0.166, 0.6659, 0.5749], ["Si", 0.3327, 0.9998, 0.5748], ["Si", 0.1665, 0.1657, 0.575], ["Si", 0.3331, 0.4989, 0.5742], ["Si", 0.4999, 0.8328, 0.5745], ["Si", 0.4997, 0.3328, 0.5752], ["Si", 0.6665, 0.6668, 0.575], ["Si", 0.8332, 0.9999, 0.5758], ["Si", 0.6664, 0.1665, 0.5749], ["Si", 0.8329, 0.4997, 0.5752], ["Si", 0.9998, 0.8335, 0.5752], ["Si", 1.0, 0.3329, 0.575], ["C", 0.1667, 0.5, 0.5604], ["C", 0.3333, 0.8333, 0.5604], ["C", 0.1667, 1.0, 0.5604], ["C", 0.3333, 0.3333, 0.5604], ["C", 0.5, 0.6667, 0.5604], ["C", 0.5, 0.1667, 0.5604], ["C", 0.6667, 0.5, 0.5604], ["C", 0.8333, 0.8333, 0.5604], ["C", 0.6667, 1.0, 0.5604], ["C", 0.8333, 0.3333, 0.5604], ["C", 0.0, 0.6667, 0.5604], ["C", 0.0, 0.1667, 0.5604], ["Si", 0.1667, 0.5, 0.5166], ["Si", 0.3333, 0.8333, 0.5166], ["Si", 0.1667, 1.0, 0.5166], ["Si", 0.3333, 0.3333, 0.5166], ["Si", 0.5, 0.6667, 0.5166], ["Si", 0.5, 0.1667, 0.5166], ["Si", 0.6667, 0.5, 0.5166], ["Si", 0.8333, 0.8333, 0.5166], ["Si", 0.6667, 1.0, 0.5166], ["Si", 0.8333, 0.3333, 0.5166], ["Si", 0.0, 0.6667, 0.5166], ["Si", 0.0, 0.1667, 0.5166], ["C", 0.1667, 0.6667, 0.502], ["C", 0.3333, 0.0, 0.502], ["C", 0.1667, 0.1667, 0.502], ["C", 0.3333, 0.5, 0.502], ["C", 0.5, 0.8333, 0.502], ["C", 0.5, 0.3333, 0.502], ["C", 0.6667, 0.6667, 0.502], ["C", 0.8333, 0.0, 0.502], ["C", 0.6667, 0.1667, 0.502], ["C", 0.8333, 0.5, 0.502], ["C", 0.0, 0.8333, 0.502], ["C", 0.0, 0.3333, 0.502], ["Si", 0.1667, 0.6667, 0.4585], ["Si", 0.3333, 0.0, 0.4585], ["Si", 0.1667, 0.1667, 0.4585], ["Si", 0.3333, 0.5, 0.4585], ["Si", 0.5, 0.8333, 0.4585], ["Si", 0.5, 0.3333, 0.4585], ["Si", 0.6667, 0.6667, 0.4585], ["Si", 0.8333, 0.0, 0.4585], ["Si", 0.6667, 0.1667, 0.4585], ["Si", 0.8333, 0.5, 0.4585], ["Si", 0.0, 0.8333, 0.4585], ["Si", 0.0, 0.3333, 0.4585], ["C", 1.0, 0.5, 0.4441], ["C", 0.1667, 0.8333, 0.4441], ["C", 0.0, 0.0, 0.4441], ["C", 0.1667, 0.3333, 0.4441], ["C", 0.3333, 0.6667, 0.4441], ["C", 0.3333, 0.1667, 0.4441], ["C", 0.5, 0.5, 0.4441], ["C", 0.6667, 0.8333, 0.4441], ["C", 0.5, 1.0, 0.4441], ["C", 0.6667, 0.3333, 0.4441], ["C", 0.8333, 0.6667, 0.4441], ["C", 0.8333, 0.1667, 0.4441], ["Si", 1.0, 0.5, 0.4003], ["Si", 0.1667, 0.8333, 0.4003], ["Si", 0.0, 0.0, 0.4003], ["Si", 0.1667, 0.3333, 0.4003], ["Si", 0.3333, 0.6667, 0.4003], ["Si", 0.3333, 0.1667, 0.4003], ["Si", 0.5, 0.5, 0.4003], ["Si", 0.6667, 0.8333, 0.4003], ["Si", 0.5, 1.0, 0.4003], ["Si", 0.6667, 0.3333, 0.4003], ["Si", 0.8333, 0.6667, 0.4003], ["Si", 0.8333, 0.1667, 0.4003], ["C", 0.1667, 0.6667, 0.3857], ["C", 0.3333, 0.0, 0.3857], ["C", 0.1667, 0.1667, 0.3857], ["C", 0.3333, 0.5, 0.3857], ["C", 0.5, 0.8333, 0.3857], ["C", 0.5, 0.3333, 0.3857], ["C", 0.6667, 0.6667, 0.3857], ["C", 0.8333, 0.0, 0.3857], ["C", 0.6667, 0.1667, 0.3857], ["C", 0.8333, 0.5, 0.3857], ["C", 0.0, 0.8333, 0.3857], ["C", 0.0, 0.3333, 0.3857], ["H", 0.1667, 0.6667, 0.361], ["H", 0.3333, 0.0, 0.361], ["H", 0.1667, 0.1667, 0.361], ["H", 0.3333, 0.5, 0.361], ["H", 0.5, 0.8333, 0.361], ["H", 0.5, 0.3333, 0.361], ["H", 0.6667, 0.6667, 0.361], ["H", 0.8333, 0.0, 0.361], ["H", 0.6667, 0.1667, 0.361], ["H", 0.8333, 0.5, 0.361], ["H", 0.0, 0.8333, 0.361], ["H", 0.0, 0.3333, 0.361], ["Si", 0.0026, 0.5032, 0.9998], ["Si", 0.1674, 0.8335, 0.9989], ["Si", 0.9991, 0.9992, 0.9998], ["Si", 0.1663, 0.334, 0.001], ["Si", 0.3348, 0.6675, 0.9988], ["Si", 0.3357, 0.1682, 0.0007], ["Si", 0.4977, 0.5014, 0.9977], ["Si", 0.6689, 0.8338, 0.9998], ["Si", 0.5025, 0.0026, 0.0012], ["Si", 0.6688, 0.3405, 0.0012], ["Si", 0.8344, 0.6689, 0.998], ["Si", 0.8335, 0.1681, 0.9997], ["C", 0.1697, 0.6685, 0.0142], ["C", 0.3349, 0.0006, 0.0144], ["C", 0.166, 0.166, 0.0144], ["C", 0.3331, 0.5006, 0.0141], ["C", 0.5025, 0.8351, 0.0138], ["C", 0.5005, 0.3372, 0.0147], ["C", 0.666, 0.6665, 0.0133], ["C", 0.8339, 0.0012, 0.0141], ["C", 0.6688, 0.1711, 0.0143], ["C", 0.836, 0.504, 0.0144], ["C", 1.0, 0.8344, 0.014], ["C", 0.9997, 0.3341, 0.014], ["Si", 0.1674, 0.6671, 0.0577], ["Si", 0.3333, 0.9997, 0.058], ["Si", 0.1663, 0.166, 0.0581], ["Si", 0.3335, 0.5001, 0.0578], ["Si", 0.5002, 0.8333, 0.0578], ["Si", 0.4999, 0.3346, 0.0581], ["Si", 0.6663, 0.6661, 0.0574], ["Si", 0.8335, 0.9999, 0.058], ["Si", 0.6673, 0.1677, 0.0581], ["Si", 0.8339, 0.5013, 0.0579], ["Si", 0.9996, 0.8332, 0.0576], ["Si", 0.9999, 0.3335, 0.0579], ["C", 0.1667, 0.5, 0.0726], ["C", 0.3333, 0.8333, 0.0726], ["C", 0.1667, 1.0, 0.0726], ["C", 0.3333, 0.3333, 0.0726], ["C", 0.5, 0.6667, 0.0726], ["C", 0.5, 0.1667, 0.0726], ["C", 0.6667, 0.5, 0.0726], ["C", 0.8333, 0.8333, 0.0726], ["C", 0.6667, 1.0, 0.0726], ["C", 0.8333, 0.3333, 0.0726], ["C", 0.0, 0.6667, 0.0726], ["C", 0.0, 0.1667, 0.0726], ["Si", 0.1667, 0.5, 0.1163], ["Si", 0.3333, 0.8333, 0.1163], ["Si", 0.1667, 1.0, 0.1163], ["Si", 0.3333, 0.3333, 0.1163], ["Si", 0.5, 0.6667, 0.1163], ["Si", 0.5, 0.1667, 0.1163], ["Si", 0.6667, 0.5, 0.1163], ["Si", 0.8333, 0.8333, 0.1163], ["Si", 0.6667, 1.0, 0.1163], ["Si", 0.8333, 0.3333, 0.1163], ["Si", 0.0, 0.6667, 0.1163], ["Si", 0.0, 0.1667, 0.1163], ["C", 0.1667, 0.6667, 0.1309], ["C", 0.3333, 0.0, 0.1309], ["C", 0.1667, 0.1667, 0.1309], ["C", 0.3333, 0.5, 0.1309], ["C", 0.5, 0.8333, 0.1309], ["C", 0.5, 0.3333, 0.1309], ["C", 0.6667, 0.6667, 0.1309], ["C", 0.8333, 0.0, 0.1309], ["C", 0.6667, 0.1667, 0.1309], ["C", 0.8333, 0.5, 0.1309], ["C", 0.0, 0.8333, 0.1309], ["C", 0.0, 0.3333, 0.1309], ["Si", 0.1667, 0.6667, 0.1745], ["Si", 0.3333, 0.0, 0.1745], ["Si", 0.1667, 0.1667, 0.1745], ["Si", 0.3333, 0.5, 0.1745], ["Si", 0.5, 0.8333, 0.1745], ["Si", 0.5, 0.3333, 0.1745], ["Si", 0.6667, 0.6667, 0.1745], ["Si", 0.8333, 0.0, 0.1745], ["Si", 0.6667, 0.1667, 0.1745], ["Si", 0.8333, 0.5, 0.1745], ["Si", 0.0, 0.8333, 0.1745], ["Si", 0.0, 0.3333, 0.1745], ["C", 1.0, 0.5, 0.1889], ["C", 0.1667, 0.8333, 0.1889], ["C", 0.0, 0.0, 0.1889], ["C", 0.1667, 0.3333, 0.1889], ["C", 0.3333, 0.6667, 0.1889], ["C", 0.3333, 0.1667, 0.1889], ["C", 0.5, 0.5, 0.1889], ["C", 0.6667, 0.8333, 0.1889], ["C", 0.5, 1.0, 0.1889], ["C", 0.6667, 0.3333, 0.1889], ["C", 0.8333, 0.6667, 0.1889], ["C", 0.8333, 0.1667, 0.1889], ["Si", 1.0, 0.5, 0.2326], ["Si", 0.1667, 0.8333, 0.2326], ["Si", 0.0, 0.0, 0.2326], ["Si", 0.1667, 0.3333, 0.2326], ["Si", 0.3333, 0.6667, 0.2326], ["Si", 0.3333, 0.1667, 0.2326], ["Si", 0.5, 0.5, 0.2326], ["Si", 0.6667, 0.8333, 0.2326], ["Si", 0.5, 1.0, 0.2326], ["Si", 0.6667, 0.3333, 0.2326], ["Si", 0.8333, 0.6667, 0.2326], ["Si", 0.8333, 0.1667, 0.2326], ["C", 0.1667, 0.6667, 0.2472], ["C", 0.3333, 0.0, 0.2472], ["C", 0.1667, 0.1667, 0.2472], ["C", 0.3333, 0.5, 0.2472], ["C", 0.5, 0.8333, 0.2472], ["C", 0.5, 0.3333, 0.2472], ["C", 0.6667, 0.6667, 0.2472], ["C", 0.8333, 0.0, 0.2472], ["C", 0.6667, 0.1667, 0.2472], ["C", 0.8333, 0.5, 0.2472], ["C", 0.0, 0.8333, 0.2472], ["C", 0.0, 0.3333, 0.2472], ["H", 0.1667, 0.6667, 0.2719], ["H", 0.3333, 0.0, 0.2719], ["H", 0.1667, 0.1667, 0.2719], ["H", 0.3333, 0.5, 0.2719], ["H", 0.5, 0.8333, 0.2719], ["H", 0.5, 0.3333, 0.2719], ["H", 0.6667, 0.6667, 0.2719], ["H", 0.8333, 0.0, 0.2719], ["H", 0.6667, 0.1667, 0.2719], ["H", 0.8333, 0.5, 0.2719], ["H", 0.0, 0.8333, 0.2719], ["H", 0.0, 0.3333, 0.2719], ["Hf", 0.4007, 0.1933, 0.8152], ["O", 0.334, 0.7778, 0.8459], ["O", 0.1336, 0.6133, 0.8971], ["O", 0.4892, 0.501, 0.6712], ["Al", 0.8399, 0.7515, 0.773], ["Hf", 0.2627, 0.3557, 0.7594], ["N", 0.6211, 0.9776, 0.8502], ["O", 0.5203, 0.0186, 0.9627], ["Hf", 0.0135, 0.126, 0.8033], ["N", 0.0179, 0.0074, 0.6742], ["O", 0.6797, 0.6704, 0.91], ["N", 0.5388, 0.1615, 0.7836], ["O", 0.3426, 0.3388, 0.7161], ["O", 0.6314, 0.4556, 0.7215], ["Al", 0.8072, 0.0311, 0.8647], ["O", 0.8072, 0.3396, 0.7953], ["O", 0.8425, 0.3221, 0.7306], ["O", 0.5337, 0.4017, 0.7837], ["O", 0.1672, 0.8289, 0.6714], ["Al", 0.6726, 0.5151, 0.9361], ["O", 0.3506, 0.6694, 0.9616], ["O", 0.3316, 0.5006, 0.9025], ["N", 0.0778, 0.3281, 0.783], ["N", 0.2927, 0.0072, 0.8411], ["Hf", 0.4489, 0.0017, 0.8694], ["N", 0.0266, 0.745, 0.838], ["N", 0.2222, 0.8736, 0.7779], ["Al", 0.3208, 0.475, 0.692], ["O", 0.4916, 0.9822, 0.6695], ["Al", 0.1585, 0.0008, 0.7666], ["Hf", 0.6866, 0.1256, 0.8109], ["O", 0.8117, 0.8637, 0.8576], ["O", 0.9833, 0.9306, 0.7845], ["N", 0.188, 0.1973, 0.912], ["N", 0.6771, 0.732, 0.7906], ["N", 0.4885, 0.497, 0.9566], ["Al", 0.0682, 0.6865, 0.7671], ["O", 0.0922, 0.1224, 0.8476], ["O", 0.5749, 0.2022, 0.8464], ["O", 0.5384, 0.3548, 0.91], ["O", 0.6395, 0.8187, 0.672], ["N", 0.8302, 0.669, 0.958], ["Hf", 0.6337, 0.962, 0.9299], ["Al", 0.2987, 0.6338, 0.8793], ["Al", 0.2111, 0.8259, 0.8219], ["O", 0.0713, 0.2138, 0.7295], ["O", 0.6689, 0.3293, 0.6726], ["Al", 0.6369, 0.756, 0.8801], ["N", 0.2348, 0.1797, 0.785], ["O", 0.531, 0.7108, 0.7232], ["O", 0.1662, 0.3231, 0.9626], ["O", 0.3488, 0.0257, 0.9078], ["O", 0.2021, 0.4804, 0.8491], ["O", 0.8798, 0.1512, 0.8329], ["Al", 0.508, 0.8154, 0.8273], ["O", 0.867, 0.3987, 0.8547], ["Hf", 0.9927, 0.1817, 0.9306], ["Hf", 0.6629, 0.6496, 0.704], ["Hf", 0.6857, 0.3665, 0.7622], ["N", 0.3466, 0.8447, 0.7158], ["Hf", 0.516, 0.1827, 0.9364], ["O", 0.0054, 0.5105, 0.9624], ["O", 0.1167, 0.6055, 0.7989], ["Hf", 0.0102, 0.6572, 0.9331], ["N", 0.0013, 0.8443, 0.9069], ["O", 0.7069, 0.5262, 0.8395], ["O", 0.9883, 0.4902, 0.6724], ["O", 0.6781, 0.8373, 0.9608], ["N", 0.3374, 0.1581, 0.6741], ["Hf", 0.5499, 0.5523, 0.8137], ["Al", 0.8278, 0.3287, 0.6898], ["O", 0.829, 0.682, 0.6717], ["Hf", 0.2257, 0.3161, 0.8724], ["Al", 0.5238, 0.8616, 0.6983], ["Al", 0.9429, 0.2466, 0.7497], ["O", 0.9911, 0.9969, 0.9601], ["O", 0.3276, 0.637, 0.6695], ["Al", 0.161, 0.1657, 0.6974], ["O", 0.8332, 0.1595, 0.9614], ["N", 0.4927, 0.7835, 0.9035], ["Al", 0.1827, 0.4877, 0.8084], ["O", 0.4738, 0.1466, 0.7225], ["O", 0.5155, 0.6718, 0.8479], ["Hf", 0.6699, 0.8712, 0.758], ["N", 0.3396, 0.1735, 0.961], ["O", 0.6213, 0.1234, 0.9051], ["N", 0.8219, 0.9979, 0.9081], ["N", 0.8307, 0.488, 0.9079], ["Hf", 0.4408, 0.9753, 0.7566], ["O", 0.3535, 0.5204, 0.793], ["O", 0.6609, 0.3508, 0.9629], ["Hf", 0.6787, 0.3888, 0.8741], ["Al", 0.488, 0.2974, 0.7006], ["Hf", 0.1839, 0.6544, 0.7021], ["Al", 0.3197, 0.3241, 0.9423], ["Hf", 0.0224, 0.9014, 0.8618], ["O", 0.0101, 0.3077, 0.8957], ["Al", 0.3582, 0.0064, 0.6933], ["O", 0.2306, 0.5143, 0.7226], ["O", 0.1829, 0.3266, 0.6702], ["O", 0.621, 0.9879, 0.7284], ["Hf", 0.1757, 0.9971, 0.9327], ["Hf", 0.9973, 0.8446, 0.7013], ["O", 0.8281, 0.0846, 0.7731], ["Al", 0.4429, 0.6263, 0.9338], ["O", 0.0444, 0.685, 0.7265], ["O", 0.3988, 0.3466, 0.8451], ["N", 0.533, 0.899, 0.789], ["N", 0.8248, 0.7969, 0.7312], ["Al", 0.9692, 0.4471, 0.889], ["N", 0.8675, 0.5975, 0.7761], ["O", 0.8308, 0.1865, 0.671], ["Al", 0.8373, 0.8241, 0.9329], ["N", 0.1585, 0.835, 0.9599], ["O", 0.1611, 0.0109, 0.7253], ["Hf", 0.8989, 0.5451, 0.8209]]}, "definitions": "The barrier for holes is the channel's valence edge less the insulator's, and that for electrons is the insulator's conduction edge less the channel's. By our own rule, the glass's valence edge passes over one filled level for every 20 anions, which in oxides usually puts it 0.2 to 0.7 eV under the highest, and with nitrogen can put it further. Its conduction edge passes over up to as many empty levels that are spread over fewer than ten atoms.", "run_times": ["r²SCAN and HSE06 on the channel's crystal (8 atoms): 8 s on 16 vCPUs (Intel Xeon).", "melt, quench and vibrations of the glass with PET-MAD, 6 runs (111 atoms): 2,237 to 5,123 s each on 4 vCPUs (AMD EPYC).", "r²SCAN relaxation of the glass in the DFT code, 6 runs (111 atoms): 168 to 415 s each on 16 vCPUs (AMD EPYC, Intel Xeon).", "levels of the glass in the DFT code, once with HSE06 and twice with dielectric-dependent PBE0, 6 runs (111 atoms): 306 to 1,129 s each on 16 vCPUs (AMD EPYC, Intel Xeon).", "melt and quench of the insulator on the channel with PET-MAD, 10 runs (284 atoms): 829 to 1,702 s each on 16 vCPUs (AMD EPYC, Intel Xeon).", "r²SCAN relaxation of the stack in the DFT code, 10 runs (380 atoms): 217 to 517 s each on 16 vCPUs (Intel Xeon)."]}